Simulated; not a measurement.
{"formula": "Cs2BeO2", "space_group": "C2/m", "property": "Bader charges", "method": {"name": "r²SCAN, with Bader's analysis of the density", "program": "our DFT code", "known_error": "In our tests on over 100 crystals, our DFT code's and VASP's mean charges of an element differed by 0.01 e in the median, and by about 0.3 e at most, in perchlorates, where our DFT code's match a calculation with all the electrons."}, "notes": ["Sites are numbered by element in the order of the structure's list, and are given only where an element's atoms differ by 0.05 e or more.", "A Bader charge is not an oxidation state: in a salt it's usually smaller, and in an alloy it also counts how the atoms share the space.", "Our own script averages the atoms' charges, and gives any maximum of the density on a bond between two like atoms of a non-metal or metalloid to those atoms.", "The remaining notes are on the crystal's structure and ground state.", "The gap in r²SCAN is typically 20 to 30% too narrow, by our tests."], "structure": {"cell": {"a": 12.461, "b": 5.927, "c": 8.653, "beta": 133.9}, "sites": [["Cs", "4i", 0.1224, 0, 0.3039], ["Cs", "4i", 0.2811, 0, 0.8805], ["Be", "4i", 0.4712, 0, 0.585], ["O", "4i", 0.3681, 0, 0.3304], ["O", "4i", 0.4246, 0, 0.7053]], "relaxed_in": "r²SCAN", "starting_structure": "a calculated one from the Alexandria database"}, "values": {"mean_charges_e": {"Cs": 0.81, "Be": 1.72, "O": -1.67}, "charges_of_unlike_sites_e": {"O1": -1.71, "O2": -1.63}, "mean_basin_volumes_Å3": {"Cs": 36.1, "Be": 1.7, "O": 20.4}}, "ground_state": {"method": "r²SCAN", "program": "our DFT code", "energy_above_hull_meV_per_atom": 0, "magnetic_order": "none"}, "run_times": {"this_property": ["Our DFT code, r²SCAN single point with Bader charges (10 atoms, 180 k-points): 28 s on 4 vCPUs (Intel Xeon)."]}}